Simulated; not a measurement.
{"formula": "C3H5LiO4", "space_group": "P2_1/c", "property": "surface energy and band edges", "of": {"face": "(0 1 0)", "termination": "H, with O at 0.41 Å beneath it as cut"}, "method": {"name": "r²SCAN+rVV10 on a slab, with HSE06 for the band edges that are marked so", "program": "dft", "known_error": "In our tests on ten faces, ionisation energies were on average 0.4 eV off in HSE06 and 0.8 in r²SCAN, and up to 1.1 and 1.7 too low (MgO), and seven faces' affinities 0.3 and 0.4 eV off on average, and up to 0.9 and 1.2; the surface energy is untested."}, "notes": ["The band edges are the crystal's own, and leave out the face's states in the gap.", "Layers, chains or molecules can stay where the learned potential left them, with forces under the limit, so the outer atoms' moves are unsure.", "The cut breaks 4.8 Li–O (1.90 Å) bonds per nm², for the two new faces together.", "The slab is bare and stoichiometric. A learned potential (PET-OMat) chose its cut and starting positions, from which r²SCAN+rVV10 relaxed it, with its middle held. A reconstruction may have been missed.", "The remaining notes are on the crystal's structure and ground state.", "The gap in r²SCAN+rVV10 is typically 20 to 30% too narrow, by our tests."], "structure": {"cell": {"a": 4.982, "b": 11.395, "c": 8.69, "beta": 106.86}, "sites": [["Li", "4e", 0.1816, 0.1004, 0.2222], ["H", "4e", 0.2181, 0.61, 0.644], ["H", "4e", 0.2963, 0.0921, 0.7637], ["H", "4e", 0.3052, 0.6956, 0.232], ["H", "4e", 0.3383, 0.0241, 0.5885], ["H", "4e", 0.4475, 0.7105, 0.9757], ["C", "4e", 0.1176, 0.2366, 0.4913], ["C", "4e", 0.4238, 0.0909, 0.6797], ["C", "4e", 0.4113, 0.211, 0.6006], ["O", "4e", -0.0104, 0.175, 0.0215], ["O", "4e", 0.0205, 0.1673, 0.3757], ["O", "4e", 0.294, 0.5599, 0.7397], ["O", "4e", 0.5111, 0.6992, 0.2825]], "relaxed_in": "r²SCAN+rVV10", "starting_structure": "a measured one from the Crystallography Open Database", "slab": {"atoms": 104, "thickness_A": 22.8, "surface_cell": {"a": 4.98, "b": 8.67, "gamma": 73.5}}}, "values": {"surface_energy_J_per_m2": 0.33, "ionisation_energy_eV": 6.61, "electron_affinity_eV": 1.1, "ionisation_energy_hse06_eV": 7.45, "electron_affinity_hse06_eV": 0.6, "gap_at_face_eV": 5.06, "filled_surface_states_above_valence_top_eV": 0.44, "tensile_surface_stress_averaged_over_directions_N_per_m": -0.2, "outer_atoms_move_out_from_slab_middle_A": {"H": 0.01}}, "ground_state": {"method": "r²SCAN+rVV10", "program": "dft", "energy_above_hull_meV_per_atom": 155, "magnetic_order": "none"}, "run_times": {"this_property": ["The learned potential PET-OMat, first guess at the structure, which DFT may not use (52 atoms): 14 s on 4 vCPUs (Intel Xeon).", "The learned potential PET-OMat, screening and relaxations of candidate slabs, 5 runs: from 9 s (at most 128 atoms) to 19 min (at most 200 atoms, 9 faces) on 16 vCPUs, summing to 39 min.", "r²SCAN+rVV10 relaxation in a fixed cell, 6 runs (cell with vacuum): from 16 s (52 atoms, 8 k-points, 10 steps) to 2.4 min (260 atoms, 4 k-points, 9 steps) on 16 vCPUs, summing to 7.9 min.", "r²SCAN+rVV10 single point, 12 runs: from 6 s (52 atoms, 45 k-points) to 63 s (260 atoms, 4 k-points, cell with vacuum) on 16 vCPUs, summing to 4.5 min.", "r²SCAN+rVV10 single point with band energies, 5 runs: from 6 s (52 atoms, 12 k-points, bands at 1 k-point) to 2.4 min (260 atoms, 4 k-points, bands at 14 k-points, cell with vacuum) on 16 vCPUs (AMD EPYC), summing to 5.0 min.", "HSE06 single point with band energies (52 atoms, 12 k-points, bands at 4 k-points): 33 s on 16 vCPUs (AMD EPYC).", "HSE06 single point, 3 runs (cell with vacuum): from 16 s (52 atoms, 6 k-points) to 3.4 min (156 atoms, 4 k-points) on 16 vCPUs (AMD EPYC), summing to 5.3 min.", "Together these used 17 vCPU-hours.", "These runs were for 3 cuts of its faces together."]}}